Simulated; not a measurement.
{"formula": "GaAlN2", "space_group": "P3m1", "property": "point defect", "of": {"defect": "Mg on Ga's site"}, "method": {"name": "DD-RSH-CAM supercell at one k-point, with the atoms held where r²SCAN left them after a search in PBEsol, and corrected for its size", "program": "VASP 6.6.1, with our DFT code for the band gap and the permittivities, and pydefect 0.10.1 for the correction", "known_error": "Four deep acceptors' levels were 0.4 to 1.2 eV deeper than measured."}, "notes": ["Charges from +1 to −1 were calculated, in a supercell of 64 atoms whose images lie 9.8 Å apart. There, at one mean-value k-point, away from Γ, VASP relaxed seven defect structures with PBEsol, and then, with r²SCAN, the best at each charge that the defect held. A relaxation stops, often at its first step in the second functional, once it is predicted to gain under 4 meV more in the first or 8 meV in the second, and that gain is counted. One that runs out of steps may have up to 50 meV left. The size correction (after Kumagai and Oba) uses a static permittivity of 8.6 to 9.7 by axis.", "Only the nearest neighbours are listed, so longer bonds may be left out.", "The remaining notes are on the crystal's structure and ground state.", "The gap in r²SCAN is typically 20 to 30% too narrow, by our tests."], "structure": {"cell": {"a": 3.143, "c": 5.093}, "sites": [["Ga", "1a", 0, 0, 0], ["Al", "1b", "1/3", "2/3", 0.498], ["N", "1a", 0, 0, 0.3851], ["N", "1b", "1/3", "2/3", 0.8698]], "relaxed_in": "r²SCAN", "starting_structure": "a calculated one from the Materials Project"}, "values": {"host_band_gap_eV": 4.87, "stable_charges": [0, -1], "further_charges_may_be_stable": true, "transition_levels": [{"charges": "0/-1", "above_valence_band_eV": 0.98, "below_conduction_band_eV": 3.89}]}, "ground_state": {"method": "r²SCAN", "program": "our DFT code", "energy_above_hull_meV_per_atom": 8, "magnetic_order": "none"}, "notes_on_the_results": {"notes": ["VASP then ran DD-RSH-CAM on two of the defect's structures and on the perfect cell, with the atoms held. Those are the states that were stable in r²SCAN or might become so, and the hybrid hasn't tested any other charge. The valence-band top is the perfect cell's highest level, moved by r²SCAN's step from its k-point to the true top, and the gap of 4.9 eV is DD-RSH-CAM's by our DFT code. DD-RSH-CAM's share of exact exchange falls from 100% at short range to 21% at long range, which is the inverse of the crystal's electronic permittivity, and is half way between at 0.3 Å.", "As the Fermi level rises through the gap, the defect's charge goes from 0 to −1. (0/−1) lies 0.98 eV above the valence-band top and 3.89 eV below the conduction-band bottom. No positive state was found to be stable in the gap (but no starting structure put a second hole into the first one's distortion).", "Counting from the valence-band top, the study from r²SCAN's energies, in HSE06's gap of 4.2 eV, has (0/−1) at 0.73 eV. That puts (0/−1) 3.48 eV below HSE06's conduction-band bottom. That study's energy at a charge of 0 isn't plain r²SCAN's, whose self-interaction tends to spread a carrier. The trapped hole's energy is taken from its orbital, as calculated in the same structure without that carrier.", "At a charge of −1, it has 4 N at 2.01 to 2.05 Å, where Ga had 4 N at 1.93 to 1.96 Å. At a charge of 0, with one unpaired electron and 61% of the atoms' spin on one N, it has 4 N at 1.99 to 2.18 Å, where Ga had 4 N at 1.93 to 1.96 Å.", "With self-interaction taken out, the study in r²SCAN traps a hole 0.73 eV from the valence-band top, at a charge of 0. Methods can differ by half an eV or more on such a carrier, even on one structure."]}, "run_times": {"this_property": ["Our DFT code, r²SCAN DFPT permittivity and Born charges with their ground state (4 atoms, 243 k-points, further k-points of its own for the field's response): 9 s on 4 vCPUs (Intel Xeon 6975P-C).", "Our DFT code, RPA@r²SCAN dielectric matrix at one q-point with its ground state (4 atoms, 18 k-points, 391 empty bands, 150 eV screening cutoff): 3 s on 4 vCPUs (AMD EPYC).", "Our DFT code, DD-RSH-CAM single point (4 atoms, 144 k-points): 6 s on 16 vCPUs (Intel Xeon).", "Our DFT code, r²SCAN single point (4 atoms, 243 k-points): 3 s on 4 vCPUs (AMD EPYC 9R45).", "Our DFT code, HSE06 single point (4 atoms, 144 k-points): 5 s on 16 vCPUs (AMD EPYC).", "Our DFT code, r²SCAN single point with band energies (4 atoms, 450 k-points, bands at 4 k-points): 4 s on 4 vCPUs (AMD EPYC).", "Our DFT code, r²SCAN DFPT Γ-point phonons, permittivity and Born charges with their ground state (4 atoms, 243 k-points, further k-points of its own for the field's response): 25 s on 4 vCPUs (Intel Xeon Platinum 8259CL).", "pydefect, finite-size charge corrections, 13 runs: 2 to 3 s each on 4 vCPUs, summing to 27 s.", "Its runs, timed or not, include those on the perfect crystal, and the semilocal search for the defect's structures."]}}